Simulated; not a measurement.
{"formula": "Rh2IrTe6", "space_group": "C2/m", "property": "plasma frequency and Fermi velocity", "method": {"name": "r²SCAN", "program": "The DFT code and BoltzTraP2 26.3.1", "known_error": "In our tests on 28 metals, its plasma frequencies missed the measured ones by 13% in the median and were mostly too high, most of all in the magnets Fe and FeSn, at 1.7 and 2.6 times the measured."}, "notes": ["BoltzTraP2 interpolated the bands from 728 irreducible k-points. The sums over the Fermi surface are at 300 K, without spin–orbit coupling. The plasma frequency is Drude's, unscreened. All electrons are taken to have one mean free path λ, which isn't calculated. Correlations that make electrons heavier are left out."], "values": {"plasma_frequency_eV": 2.04, "rms_fermi_velocity_1e5_m_per_s": 4.91, "resistivity_times_mean_free_path_1e-16_ohm_m2": 61.7, "lowest_plasma_frequency_eV": 1.08, "highest_plasma_frequency_eV": 2.38, "resistivity_times_mean_free_path_along_best_axis_1e-16_ohm_m2": 43.4, "resistivity_times_mean_free_path_along_worst_axis_1e-16_ohm_m2": 190}, "structure": {"cell": {"a": 20.096, "b": 4.02, "c": 5.377, "beta": 90.18}, "sites": [["Rh", "4i", 0.3409, 0, 0.5064], ["Ir", "2a", 0, 0, 0], ["Te", "4i", 0.1211, 0, 0.2092], ["Te", "4i", 0.2187, 0, 0.7374], ["Te", "4i", 0.4558, 0, 0.2801]], "relaxed_in": "r²SCAN", "starting_structure": "a calculated one, made by putting other elements into a structure from the Materials Project or the Crystallography Open Database and relaxing it with the learned potential PET-OMat"}, "ground_state": {"method": "r²SCAN", "program": "dft", "energy_above_hull_meV_per_atom": 0, "magnetic_order": "none"}, "notes_on_the_results": {"notes": ["The plasma frequency is 2.38 eV at 29° from [10−1], 2.37 along b and 1.08 at 31° from [101], with a root mean square of 2.04. On their own k-mesh, these sums have 0.16 states per eV and atom at the Fermi level.", "The resistivity times λ is 43.4 × 10⁻¹⁶ Ω m² along b, 49.3 at 29° from [10−1] and 190 at 31° from [101], with a harmonic mean of 61.7."]}, "run_times": {"this_property": ["r²SCAN single point with band energies, 5 runs (9 atoms, 200 k-points): from 11 s (bands at 112 k-points) to 30 s (bands at 728 k-points) on 16 vCPUs (AMD EPYC), summing to 97 s.", "BoltzTraP2, band interpolation and Boltzmann transport, 3 runs (9 atoms, 4 bands): from 3 s (112 irreducible k-points) to 5 s (728 irreducible k-points) on 4 vCPUs (AMD EPYC), summing to 12 s.", "Together these used 27 vCPU-minutes."]}}